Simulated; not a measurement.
{"formula": "MgCdSi2As4", "space_group": "I-4", "property": "elastic stiffness", "method": {"name": "r²SCAN, from the stresses under strains of about 1% with the atoms relaxed, at 0 K", "program": "dft", "known_error": "In our tests of r²SCAN on semiconductors and insulators without moments, the bulk modulus was typically 6% from the measured one (167 crystals), and the shear modulus 4%, mostly too high (57)."}, "notes": ["The constants are the independent ones, in Voigt's notation, with x along a and y in the plane of a and b.", "The first three moduli are a polycrystal's, as Hill's means of Reuss's and Voigt's bounds, and they give the sound speeds and the Debye temperature. The hydrostatic bulk modulus is a single crystal's, in the limit of zero pressure. The minimum conductivity is Cahill's estimate of what vibrations alone would carry in the same solid fully disordered, at high temperature, and isn't the crystal's.", "An elastically stable crystal can still have unstable vibrations.", "The remaining notes are on the crystal's structure and ground state.", "The gap in r²SCAN is typically 20 to 30% too narrow, by our tests."], "values": {"bulk_modulus_GPa": 67.1, "shear_modulus_GPa": 33.5, "young_modulus_GPa": 86.2, "poisson_ratio": 0.29, "elastically_stable": true, "elastic_constants_GPa": {"C11": 105, "C12": 48.2, "C13": 54.2, "C33": 83.3, "C44": 46.9, "C66": 40.9, "C16": -0.8}, "density_g_per_cm3": 4.32, "hydrostatic_bulk_modulus_GPa": 66.8, "bulk_modulus_bounds_GPa": [66.8, 67.3], "shear_modulus_bounds_GPa": [31.0, 36.0], "universal_anisotropy_index": 0.81, "bulk_over_shear_modulus": 2.0, "young_moduli_along_x_y_z_GPa": [67.1, 67.1, 44.9], "linear_compressibilities_along_x_y_z_per_TPa": [4.24, 4.24, 6.49], "longitudinal_sound_speed_km_per_s": 5.08, "transverse_sound_speed_km_per_s": 2.78, "mean_sound_speed_km_per_s": 3.1, "debye_temperature_K": 322, "minimum_lattice_thermal_conductivity_W_per_m_K": 0.72}, "structure": {"cell": {"a": 5.912, "c": 10.823}, "sites": [["Mg", "2a", 0, 0, 0], ["Cd", "2c", 0, 0.5, 0.25], ["Si", "2b", 0, 0, 0.5], ["Si", "2d", 0, 0.5, 0.75], ["As", "8g", 0.2114, 0.2535, 0.6229]], "relaxed_in": "r²SCAN", "starting_structure": "a calculated one from the Open Quantum Materials Database"}, "ground_state": {"method": "r²SCAN", "program": "dft", "energy_above_hull_meV_per_atom": 0, "magnetic_order": "none"}, "run_times": {"this_property": ["r²SCAN relaxation in a fixed cell for the elastic constants, 4 runs (8 atoms, 5×5×5 k-mesh): from 17 s (4 steps) to 62 s (5 steps) on 16 vCPUs, summing to 2.1 min.", "r²SCAN relaxation in a fixed cell for the elastic constants (8 atoms, 5×5×5 k-mesh, 2 steps): 13 s on 4 vCPUs (AMD EPYC).", "Together these used 34 vCPU-minutes."]}}